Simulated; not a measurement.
{"formula": "K3GdP2", "space_group": "Ibam", "property": "relaxed structure and formation energy", "method": {"name": "r²SCAN+rVV10", "program": "dft"}, "notes": ["A learned potential took the relaxation's first steps, and DFT finished it. No distortion of lower symmetry was looked for, except any that an order of spins or orbitals brings, so the crystal may be unstable against one.", "The hull is built from a list of measured and predicted phases of these elements, in the same method. Most of those were relaxed by a learned potential and then loosely by DFT, which in a few left the potential's cell as it was.", "A label such as K1 counts that element's sites, in the structure's order.", "The formation energy is relative to bcc K, ferromagnetic hcp Gd and black P (measured enthalpies usually start from red P or else from white P, which lies higher).", "Our list of phases has no other structure of this formula, so none was compared.", "The gap in r²SCAN+rVV10 is typically 20 to 30% too narrow, by our tests.", "r²SCAN+rVV10 can choose the wrong magnetic order, or give one to a crystal that really has none."], "caution": "Some of these results are doubtful; see the notes after them.", "values": {"formation_energy_eV_per_atom": -0.784, "energy_above_hull_meV_per_atom": 57, "cohesive_energy_eV_per_atom": 3.14, "band_gap_eV": 1.44, "gap_is_direct": false, "least_direct_gap_eV": 1.45, "density_g_per_cm3": 2.71, "volume_Å3_per_atom": 34.36, "magnetic_order": "ferromagnetic", "kind_of_order_is_decided_in_this_method": false, "net_moment_μB_per_formula_unit": 7.0, "dimensions_of_bonding": 3, "is_polar": false, "nearest_neighbours_Å": {"Gd–P": 2.77, "K–P": 3.19}, "neighbours": {"K1": "4 P at 3.30 Å [KP₄, with angles of 89, 115 and 127°]", "K2": "4 P (1 at 3.19, 1 at 3.44 and 2 at 3.84 Å) and 2 Gd at 3.76 Å [KP₄, with angles of 80, 111, 127 and 137°; 1 more P at 4.35 Å]", "Gd": "4 P at 2.77 Å and 2 Gd at 3.57 Å [GdP₄ tetrahedron, angles 100 to 116°]", "P": "2 Gd at 2.77 Å (80° apart) and 6 K at 3.19 to 3.84 Å"}, "shortest_distances_of_other_pairs_Å": {"K–K": 3.57}, "lowest_mixture_of_other_formulas": [{"formula": "K3P", "space_group": "P6_3/mmc", "share_of_atoms": 0.667, "formation_energy_eV_per_atom": -0.36, "structure_is_from": "the Materials Project"}, {"formula": "GdP", "space_group": "Fm-3m", "share_of_atoms": 0.333, "formation_energy_eV_per_atom": -1.804, "structure_is_from": "the Materials Project"}], "energy_above_that_mixture_meV_per_atom": 57}, "structure": {"cell": {"a": 7.742, "b": 14.922, "c": 7.138}, "sites": [["K", "4a", 0, 0, 0.25], ["K", "8j", 0.2101, 0.3071, 0], ["Gd", "4b", 0.5, 0, 0.25], ["P", "8j", 0.1958, 0.5987, 0]], "relaxed_in": "r²SCAN+rVV10", "before_relaxation": {"source": "a calculated one from the Open Quantum Materials Database", "space_group": "Ibam", "cell": {"a": 7.831, "b": 15.047, "c": 7.195}, "sites": [["K", "4a", 0, 0, 0.25], ["K", "8j", 0.2008, 0.3044, 0], ["Gd", "4b", 0.5, 0, 0.25], ["P", "8j", 0.1933, 0.5983, 0]]}}, "notes_on_the_results": {"notes": ["Another state ties with parallel spins, which are shown by convention.", "Through its 4 P, Gd shares edges with 2 Gd. That count leaves out K.", "The magnetic order is undecided, since the lowest states are too close to rank with confidence.", "The gap depends on the order: in r²SCAN+rVV10 and on the same k-points, another state, with opposed spins and no net moment, has a gap that is 0.05 eV wider.", "The band gap runs from the top of the valence bands at Γ in the majority spin to the bottom of the conduction bands at Γ in the other. The least direct gap within one spin lies at Γ."], "on_the_method": {"known_error": "On compounds with a large volume per atom in our tests, it missed measured formation enthalpies by 0.06 eV per atom and volumes by 1.7% on average. Its competing phases and elements may have used any of our builds. Put on one zero, their energies agreed within 0.13 meV per atom in nine of ten, but about one magnetic run in fifty ended in another state."}}, "run_times": {"relaxation_and_ground_state": ["The learned potential PET-OMat, first guess at the structure, which DFT may not use (12 atoms): 7 s on 4 vCPUs (AMD EPYC).", "r²SCAN+rVV10 single point, 5 runs (12 atoms, spin-polarised): from 15 s (36 k-points, light settings) to 28 s (48 k-points, light settings) on 4 vCPUs (Intel Xeon), summing to 1.9 min.", "r²SCAN+rVV10 single point, 9 runs (spin-polarised): from 5 s (12 atoms, 96 k-points) to 20 s (24 atoms, 18 k-points, light settings) on 16 vCPUs, summing to 99 s.", "r²SCAN+rVV10 relaxation (12 atoms, 32 k-points, spin-polarised, 6 steps): 14 s on 16 vCPUs (Intel Xeon).", "r²SCAN+rVV10 single point with band energies, 2 runs (12 atoms, 128 k-points, spin-polarised): 9 s (bands at 4 k-points) and 23 s (bands at 30 k-points) on 16 vCPUs.", "Together these used 47 vCPU-minutes."]}}